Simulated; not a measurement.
{"formula": "ZrMnGe", "space_group": "Pnma", "property": "surface energy and work function", "of": {"face": "(0 0 1)", "terminations": ["half a plane of Mn, with Mn at 0.95 Å beneath it as cut", "half a plane of Mn, with Ge at 0.54 Å beneath it as cut"]}, "method": {"name": "r²SCAN on a slab", "program": "dft", "known_error": "In our r²SCAN tests on four faces of Fe and Ni, work functions were 0.25 to 1.0 eV too low, and Fe's mean surface energy matched measurement; other magnets' are untested."}, "notes": ["Those differ slightly, which adds to the error of any difference between the runs, and can by itself fail a check.", "The slab was started in the crystal's magnetic order, and no other was tried at the face.", "The surface stress is rough: in our test on one face of a metal, it went from 0.8 to 1.9 N/m with the mesh and the thickness.", "The moments are sizes, for each element's outermost atoms, however deep those lie. Each is within a sphere whose radius is about 0.4 of its atom's shortest bond, so a change in that bond at the face changes the value by that alone.", "The cut leaves half of one plane on each side, and a face that ends in a whole plane can have very different values.", "The cut breaks 19.2 Zr–Mn (3.07 to 3.14 Å), 15.4 Mn–Ge (2.53 to 2.58 Å), 7.7 Zr–Ge (2.89 Å), 7.7 Zr–Zr (3.41 Å) and 3.8 Mn–Mn (2.90 Å) bonds per nm², for the two new faces together.", "The slab's two sides differ, so its energy and stress are their means, and any pair of numbers is in the order of the terminations.", "The slab is bare and stoichiometric. A learned potential (PET-OMat) chose its cut and starting positions, from which r²SCAN relaxed it, with its middle held. A reconstruction may have been missed, and no other thickness was tried.", "The remaining notes are on the crystal's structure and ground state.", "A real form can lie above another if it is made at high pressure or temperature. DFT can also misrank two forms, as r²SCAN puts rutile above anatase, and hcp Co above bcc.", "r²SCAN can give a metal moments that are too large, or that the real one lacks, and can choose the wrong order.", "r²SCAN's large moments on Mn made several metals' volumes over 5% too large in our tests."], "caution": "The crystal's structure or ground state is in some doubt; see the notes after the results.", "values": {"mean_surface_energy_J_per_m2": 1.98, "work_function_eV": [4.03, 4.02], "mean_tensile_surface_stress_averaged_over_directions_N_per_m": 1.2, "outer_atoms_move_out_from_slab_middle_A": [{"Mn": -0.1}, {"Mn": 0.03}], "moment_within_spheres_of_topmost_atoms_μB": [{"Mn": 4.05}, {"Mn": 4.19}], "their_moment_within_spheres_in_the_crystal_μB": [{"Mn": 3.46}, {"Mn": 3.46}]}, "structure": {"cell": {"a": 6.646, "b": 3.912, "c": 7.876}, "sites": [["Zr", "4c", 0.0257, 0.25, 0.1756], ["Mn", "4c", 0.1447, 0.25, 0.5606], ["Ge", "4c", 0.268, 0.25, 0.8712]], "relaxed_in": "r²SCAN", "starting_structure": "a calculated one from the Materials Project", "slab": {"atoms": 48, "thickness_A": 15.8, "surface_cell": {"a": 3.91, "b": 13.29, "gamma": 90.0}}}, "ground_state": {"method": "r²SCAN", "program": "dft", "energy_above_hull_meV_per_atom": 6, "magnetic_order": "antiferromagnetic"}, "notes_on_the_results": {"notes": ["Another cut of this face gives 2.02 J/m², as the mean of its two sides.", "The remaining notes are on the crystal's structure and ground state.", "The crystal lies 6 meV per atom above another structure of this formula, one built by analogy with a form of HfMnGe, in space group P-62m.", "Against the structure on which the magnetic orders were first compared, the lowest one's relaxation strains the crystal by up to 1.9% and shifts atoms by up to 0.09 Å."]}, "run_times": {"this_property": ["The learned potential PET-OMat, first guess at the structure, which DFT may not use (12 atoms): 10 s on 4 vCPUs (Intel Xeon).", "The learned potential PET-OMat, screening and relaxations of candidate slabs, 4 runs (at most 96 atoms): from 40 s (1 face) to 3.4 min (13 faces) on 16 vCPUs, summing to 5.5 min.", "r²SCAN relaxation in a fixed cell, 4 runs (spin-polarised, cell with vacuum): from 74 s (24 atoms, 50 k-points, 5 steps) to 6.9 min (48 atoms, 30 k-points, 6 steps) on 16 vCPUs, summing to 12 min.", "r²SCAN single point, 6 runs (spin-polarised): from 61 s (24 atoms, 630 k-points) to 10 min (36 atoms, 84 k-points, cell with vacuum) on 16 vCPUs, summing to 27 min.", "r²SCAN single point (12 atoms, 1,092 k-points, spin-polarised): 3.2 min on 4 vCPUs (AMD EPYC 9R45).", "r²SCAN single point (12 atoms, 1,134 k-points, spin-polarised): 20 min on 4 vCPUs (Intel Xeon 6975P-C).", "Together these used 13 vCPU-hours.", "These runs were for 4 cuts of its faces together."]}}